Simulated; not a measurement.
{"series": "The residual resistivity of RhSi (B20) with defects, about 6 for each 100 of all the crystal's sites", "what_changes": "the defect", "about": "These values are gathered from the members' own records, and the series may have further members that aren't given here. A pair of members is compared in the methods that have both. The methods disagree on it if two put it in opposite orders, each by more than any stated margin, and it's otherwise too close to tell if one is within that margin. Signs are counted likewise. A percentage is null where the mean size is within the margin. Agreement between methods doesn't show that they're right.", "quantities": [{"quantity": "the residual resistivity, in µΩ·cm", "methods_and_checks": ["The Kubo–Greenwood formula on plane-wave DFT in VASP, with our own extrapolation from an added scattering rate η to none, in three random supercells of about 200 sites, with their atoms at rest after relaxations by a learned potential and then PBEsol. The cells' scatter leaves a value unsure by several per cent or more, in all the methods alike, so close members' order is unsure. We didn't calculate whether a crystal would hold so much disorder. We compared about 680 of our results with about 3 defects for each 100 sites, in PBEsol, with the dilute limit by another method and program, which they needn't match exactly. In hosts with ample carriers, about 530 defects with no spin gave a median of 0.99 times that limit, with four fifths between 0.78 and 1.22 times, and all between 0.3 and 2.5. Another 70 weak scatterers, whose limit is under 5 µΩ·cm, gave 0.8 to 2.3 times, and 34 that were run with spin 0.2 to 1.9. In semimetals and other hosts with few carriers, 46 gave 0.1 to 3.3 times. That leaves out the cases that we call unresolved and ten whose guests lay in another place, and no larger amount was compared. The functionals share these errors, so their spread is no bound on them. This method narrowly passed its lab check on crystals. r²SCAN (or PBEsol, for three with moments) was off by a factor of 1.32 on average, where our limit for passing is 1.35, against the measured residual resistivities of 21 crystals with 2 to 26% of vacancies or solutes. It gave 0.6 to 1.3 times the measured value, but 3.5 times for one nitride whose perfect crystal is unstable. It put in the right order all ten pairs that differ only in amount, and whose measured values differ by over 20%. None had interstitials or exchanged atoms, and none was of NiAl, TiN, Ru, Mo, Rh or Ir."], "members": [{"member": "Rh on sites of Si", "note": "The perfect crystal should give zero, but gives 50 µΩ·cm in r²SCAN, 56 µΩ·cm in PBEsol and 54 µΩ·cm in LDA, as the fit can take low transitions between a crystal's own bands for scattering. But these cells' spectrum in PBEsol is flat on average up to 0.3 eV, and each method's value is within 10% of what its lowest 0.05 eV gives with no fit, so the fit probably doesn't err so here. The perfect crystal has few or slow carriers, which so few k-points sample poorly, so with few or weak defects the value may be off severalfold.", "r²SCAN": 187.0, "PBEsol": 184.0, "LDA": 183.0}, {"member": "Si on sites of Rh", "note": "The perfect crystal should give zero, but gives 50 µΩ·cm in r²SCAN, 56 µΩ·cm in PBEsol and 54 µΩ·cm in LDA, as the fit can take low transitions between a crystal's own bands for scattering. But these cells' spectrum in PBEsol is flat on average up to 0.3 eV, and each method's value is within 10% of what its lowest 0.05 eV gives with no fit, so the fit probably doesn't err so here. The perfect crystal has few or slow carriers, which so few k-points sample poorly, so with few or weak defects the value may be off severalfold. In the relaxation up to 17% of a cell's atoms on sites moved by over 0.6 Å, so the lattice has partly rebuilt itself, and the name says only how it began. A cell changed its shape by 4%, which a film's surroundings might not allow. A relaxation stopped early, with forces of up to 0.13 eV/Å and pressures of up to 0.2 GPa.", "r²SCAN": 287.0, "PBEsol": 280.0, "LDA": 280.0}, {"member": "vacancies on sites of Rh", "note": "Above about 300 µΩ·cm, localisation and the functionals' too small gaps matter, so the true value may be far higher. The perfect crystal should give zero, but gives 50 µΩ·cm in r²SCAN, 56 µΩ·cm in PBEsol and 54 µΩ·cm in LDA, as the fit can take low transitions between a crystal's own bands for scattering. This value may be too high by about as much. The perfect crystal has few or slow carriers, which so few k-points sample poorly, so with few or weak defects the value may be off severalfold.", "r²SCAN": 344.0, "PBEsol": 339.0, "LDA": 338.0}, {"member": "vacancies on sites of Si", "note": "The perfect crystal should give zero, but gives 50 µΩ·cm in r²SCAN, 56 µΩ·cm in PBEsol and 54 µΩ·cm in LDA, as the fit can take low transitions between a crystal's own bands for scattering. So the method may not resolve this value, which could be much too high. The perfect crystal has few or slow carriers, which so few k-points sample poorly, so with few or weak defects the value may be off severalfold.", "r²SCAN": 149.0, "PBEsol": 143.0, "LDA": 142.0}], "agreement": {"margin": 2.0, "all methods": {"on_each_member's_sign": {"agree": 4, "disagree": 0}, "on_each_pair's_order": {"agree": 6, "disagree": 0}}, "PBEsol against r²SCAN": {"on_each_member's_sign": {"agree": 4, "disagree": 0}, "on_each_pair's_order": {"agree": 6, "disagree": 0}, "mean_difference": -5.25, "mean_absolute_difference_as_percent_of_the_mean_size": 2.2, "mean_absolute_difference_in_changes_between_members_as_percent_of_their_mean_size": 1.9}, "LDA against r²SCAN": {"on_each_member's_sign": {"agree": 4, "disagree": 0}, "on_each_pair's_order": {"agree": 6, "disagree": 0}, "mean_difference": -6.0, "mean_absolute_difference_as_percent_of_the_mean_size": 2.5, "mean_absolute_difference_in_changes_between_members_as_percent_of_their_mean_size": 1.5}}}]}